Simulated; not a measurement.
{"film": "amorphous In–Ga–Zn oxide (In:Ga:Zn = 2:1:2)", "defect": "a doubly ionised oxygen vacancy", "series": "Oxygen vacancies in whole cells of amorphous In–Ga–Zn oxides, from film to film", "method": "Plane-wave PAW DFT in our DFT code, at the one k-point (¼, ¼, ¼) and at the film's own fixed lattice. r²SCAN found the structures, with the middle of a smooth cutoff at 330 eV in the searches and then at 540 eV. HSE06, DD-PBE0 and HISS are single points at those structures, at 510 eV. DD-PBE0 has 1/ε∞ = 0.265 of exact exchange, by the film's calculated ε∞, and HISS is a double range-separated hybrid. An even number of electrons was relaxed without spin, and then tested for a lower magnetic state in r²SCAN, but not in the hybrids. \"HSE06, relaxed\" has each structure converged again in HSE06. The search alone was at the k-point (½, ½, ½). A site is named by the metals about its O in the perfect film. A vacancy's site is the O's place that is left over when all O are matched to those by the least movement. The vacancy was relaxed at every O, and again with each near O halfway into it. Further starts came from a learned potential, which relaxed nine hard shakes at every O, and annealed the 16 lowest sites for 16 ps at up to 900 K. The neutral vacancy was relaxed at every O and about the lowest ionised forms, with metals drawn together, but had no anneal of its own, which may raise the level. A neutral form counts only if it keeps its electrons, though one that gives them to the conduction band may lie lower. A minimum or a hop wasn't kept if its atoms that move over 0.5 Å (16 or more, for a neutral form) form a chain across the cell, and so join their own images. A glass can relax for good when it's disturbed. So at low or limiting minima the defect was undone and the film relaxed, and any gain of over 0.05 eV was added back there, and at each minimum that is nearer to that film than to the first. That test can miss a gain, so a low site may still owe some of its depth to one. It can also find a gain that a form hadn't taken, which puts that form too high. A vacancy's O was put back in its own place and in other holes, 24 of them for the lowest sites. A minimum's chain across the cell was counted from the first film. But once the search had ended, up to two refused minima of charge +2 were tested further, if they lay over 0.05 eV under the lowest and had no chain as counted from a film that had relaxed for good. Each was kept if it stayed that low after more tests for a gain, and also after allowing for its change against plain vacancies in a cell four times as large. A gain that those tests found was also added back at any kept minimum that is nearer to its film than to every earlier one. The table's energies are r²SCAN single points at 540 eV on the search's structures. An O's lowest minimum may also be one that the search for hops came upon, and the low sites were searched hardest. The cell's lowest were relaxed again at 540 eV. A linear fit of ours, of the hybrids' energies to interatomic distances, then picked any further minima of charge +2 that a hybrid might put under the lowest, and up to three of those were converged too. One was passed over if it lay in another relaxed film, or if its own or a neighbour's undoing showed a gain in r²SCAN, or by that fit one of over half its depth in a hybrid. No value is the fit's. A formation energy has the Fermi level at the same method's conduction edge, with the atoms at rest, counts O from ½O₂ and H from ½H₂, and has Kumagai and Oba's correction for a charge's images, as the mean over the cell's converged structures at that charge. The level is the Fermi level at which the lowest forms that were found at the two charges tie, wherever they lie in the cell. It's counted from that edge, so one in the gap is negative. Lengths, charges and harmonic wavenumbers are r²SCAN's. In, Ga and Zn count as bonded to O within 2.65, 2.35 and 2.5 Å, and to H within 2.45, 2.2 and 2.25. A bond to O is broken or made if it passes that by 0.15 Å on both sides.", "film's_making": "The film is modelled by 7 cubic, periodic and stoichiometric cells of 161 atoms, with no surface and no hydrogen of their own. A learned potential cooled each from a melt, at 10 K/ps from 1,900 to 700 K, at no pressure. 1 more of this film's cells was dropped for beginning to crystallise. r²SCAN relaxed the cells to zero pressure, though a cube keeps a shear stress of about 1 GPa, and aged them: it put a vacancy (neutral, and +2) or a proton at each O, or a hydride beside each metal atom, relaxed, undid that and relaxed again, and kept any form that was over 0.04 eV lower with no O–O or metal–metal bond. A wider search can still find lower ones. A sputtered or ALD film isn't made so, and its structure may differ.", "known_errors": "In six cells of different compositions, r²SCAN's search for the ionised vacancy went on with more starts at every O, about 65% more hops and a longer anneal at 1,000 K, which lowered the lowest site in two, by 0.05 and 0.15 eV (2 and 10% of the long-range barrier). None of those cells was of lowered density. A minimum that is nearer to several relaxed films than to the first takes the greatest of their gains, which may be too much. At the search's own sites every method takes r²SCAN's gain, which the lowest has in about a third of the cells. Some of a site's depth in a hybrid may be a gain of the film's that r²SCAN lacks. The remaining tests were of defects at single sites in such films. Forms in five compositions were relaxed again in cells eight times as large, in r²SCAN at the lower cutoff and with no new search. Some bare vacancies then gave their electrons to the band, and fell by 0.4 to 1.5 eV (30% of r²SCAN's gap or more), so the small cell can hold forms that a film wouldn't. They were all three neutral ones whose filled level lay within 0.3 eV of the conduction edge, three of 13 from there to 0.7, and seven of nine at +1 within 0.6, but none of 13 deeper forms. With electrons kept at the defect, 39 levels moved by 0.05 eV (root mean square; 4% of that gap), and 81 formation energies by 0.06, but 20 others, in which more than five atoms move over 0.5 Å, by 0.18 (15%). At the same structures, 16 r²SCAN levels differed in VASP by 0.04 eV, and 40 formation energies by 0.07 (root mean squares; 3 and 5% of the gap). From each method's conduction edge, 29 levels lay on average 0.57 eV higher in r²SCAN than in the RPA with G₀W₀'s edge, and 0.40 higher in HSE06 (19 and 14% of G₀W₀'s gap). DD-PBE0's and HISS's differed from the RPA's by 2 and 5% of it (root mean squares), though their gaps are 17% wider.", "lab_check": "We found no measured thermodynamic level or formation energy of this defect in an amorphous film, so those and their trends with composition are unchecked. In crystalline ZnO, each method makes the vacancy deep, with no stable +1 charge, as is observed. Its filled level's depth there was 32% (1.0 eV) less than its absorption peak's energy in HSE06, which misses our bar of 0.8 eV, and 9 to 11% less in DD-PBE0 and HISS. With no bar set, 53 neutral vacancies' filled levels in amorphous InGaZnO₄ were compared with the mean optical depths of states in two sorts of transistor, which were put down to vacancies only by comparison with DFT. On average HSE06's were 17 and 31% too shallow, DD-PBE0's 36 and 13% too deep, and HISS's within 15%. HSE06's gap of amorphous InGaZnO₄ is 21% under measured ones, and DD-PBE0's and HISS's are 8 to 9% over.", "cell": {"name": "cell 5", "atoms": "In28 Ga14 Zn28 O91", "side_Å": 12.76, "film's_density_g/cm³": 6.03, "defects_per_cm³": "5e+20"}, "table_in_r²SCAN": {"columns": "the O that was taken out and its metals; after a plain relaxation, the O whose place is vacant, the furthest move of an atom in Å and the energy; and the energy of the lowest minimum that was found with the first O's place vacant. Energies are in eV, over the table's lowest.", "rows": ["70 In2Zn 70 1.5 2.07 2.07", "71 In2Zn 71 0.6 1.30 1.30", "72 In2Zn2 72 1.4 1.33 1.33", "73 InZn3 73 1.0 2.13 2.13", "74 In2Ga 74 1.1 2.13 2.13", "75 InGaZn2 75 0.8 0.56 0.55", "76 In2Ga 76 0.8 1.48 0.82", "77 In4 77 0.7 3.37 3.34", "78 In2Zn 78 0.9 3.23 2.94", "79 In2GaZn 126 1.4 1.32 1.47", "80 GaZn2 146 1.7 2.32 2.89", "81 In3Zn 81 0.6 1.55 1.54", "82 InGa2Zn 82 1.0 3.42 3.42", "83 In3Zn 158 1.7 1.33 2.07", "84 In2Zn2 84 0.9 1.00 0.89", "85 InGa2 85 1.2 2.90 2.90", "86 In2GaZn 86 1.1 1.22 1.08", "87 In3Zn 87 0.9 1.56 1.56", "88 In2Zn2 88 2.6 1.59 1.59", "89 InGaZn2 89 1.0 2.76 2.76", "90 In2Ga 90 0.7 0.86 0.84", "91 InGaZn 91 1.3 1.69 1.37", "92 In3 92 0.4 2.22 2.08", "93 In2Ga2 93 1.5 1.46 1.23", "94 Zn4 94 1.1 2.58 2.36", "95 InZn3 95 1.1 1.16 1.16", "96 InZn3 96 0.8 2.07 1.77", "97 In2Ga 97 1.5 1.74 1.49", "98 In3Ga 98 0.7 1.43 1.26", "99 In2Zn2 99 0.8 1.52 1.27", "100 In2Zn2 100 0.7 1.08 1.08", "101 InZn3 101 1.0 1.10 1.10", "102 GaZn3 102 1.1 2.02 2.02", "103 In2GaZn 103 1.2 2.70 2.70", "104 InGaZn 104 1.4 0.59 0.59", "105 In4 105 0.7 1.55 1.52", "106 InGaZn 106 1.2 1.23 0.84", "107 In2Zn 107 0.8 1.53 1.53", "108 In3 108 1.0 1.68 1.68", "109 In2Zn2 109 1.4 2.51 2.51", "110 GaZn3 110 1.4 0.25 0.15", "111 InGa2 111 1.0 1.95 1.95", "112 In2Zn 112 0.9 1.81 1.81", "113 In2Zn2 113 0.7 1.90 1.79", "114 Ga2Zn 114 1.1 3.52 3.52", "115 In2GaZn 115 0.9 2.26 2.11", "117 InGaZn2 117 0.8 1.19 0.68", "118 GaZn2 118 1.0 1.99 1.70", "119 In3Zn 119 0.5 2.41 2.24", "120 In2GaZn 120 1.5 0.13 0.00", "121 In2Zn2 121 0.8 2.25 2.06", "122 In2Zn2 122 0.7 2.48 2.40", "123 In2GaZn 123 0.8 0.94 0.84", "124 InGaZn2 124 0.8 2.04 0.98", "125 InGaZn2 125 0.5 3.02 3.02", "126 In2Ga 126 1.3 1.32 1.32", "127 Ga2Zn 127 1.0 2.52 2.29", "128 In2Zn2 128 0.5 3.09 2.97", "129 InZn3 129 0.7 1.57 1.28", "130 InGaZn 130 0.5 3.06 2.19", "131 In3Zn 131 1.6 2.20 2.19", "132 In2Zn2 132 0.8 1.60 1.60", "133 InGaZn 133 1.0 2.95 2.49", "134 InGaZn2 134 1.5 3.07 3.07", "135 In4 135 1.2 1.41 1.41", "136 In2GaZn 136 1.0 1.75 1.52", "137 Ga2Zn 137 0.6 3.06 3.01", "138 In3 138 0.6 1.94 1.89", "139 In3Ga 87 2.6 1.62 2.56", "140 In2Ga 98 1.5 1.52 1.27", "141 In2Zn2 141 1.1 1.85 1.76", "142 InZn2 142 0.5 2.79 2.74", "143 GaZn2 143 0.9 2.27 1.74", "144 In3Zn 144 0.8 3.22 3.22", "145 InGaZn 145 0.6 3.09 2.97", "146 InGaZn 146 0.7 1.63 1.63", "147 InGa2 147 1.8 2.16 2.16", "148 InGa2 123 1.8 1.37 none", "149 In2Zn2 149 1.2 1.36 1.28", "150 In3 150 0.7 1.67 1.55", "151 InGa2Zn 118 1.4 2.28 2.36", "152 In2Zn 152 0.7 2.14 2.13", "153 InGaZn 76 1.9 2.07 2.69", "154 InGaZn2 154 0.9 2.61 2.61", "155 InZn3 155 1.4 0.41 0.30", "156 InGaZn2 156 1.0 1.57 1.57", "157 InGaZn 157 1.2 2.77 2.77", "158 InZn2 158 0.5 1.37 1.07", "159 GaZn3 159 0.6 1.77 1.65"], "after_a_plain_relaxation": {"mean_eV": 1.92, "standard_deviation_eV": 0.75, "mean_by_metals_eV": {"GaZn3": "1.35 at 3 sites", "InZn3": "1.41 at 6 sites", "In2GaZn": "1.47 at 7 sites", "In2Ga": "1.51 at 6 sites", "In2Zn2": "1.81 at 13 sites", "In3": "1.88 at 4 sites", "In2Zn": "2.01 at 6 sites", "In3Zn": "2.04 at 6 sites", "InGa2": "2.10 at 4 sites", "InGaZn2": "2.10 at 8 sites", "In4": "2.11 at 3 sites", "InGaZn": "2.12 at 9 sites", "GaZn2": "2.19 at 3 sites", "Ga2Zn": "3.04 at 3 sites"}}}, "O_whose_plain_relaxation_failed_or_spanned_the_cell": {"In2Ga": 1, "In3Zn": 1}, "cell's_gap_eV": {"r²SCAN": 1.16, "HSE06": 2.26, "DD-PBE0": 3.1, "HISS": 3.17, "HSE06, relaxed": 2.3}, "lowest_at_charge_+2": [{"site": "O 120 (In2GaZn)", "its_metals_in_the_perfect_film_(and_how_many_O_each_has)": "Ga at 1.97 Å (5 O), In at 2.13 Å (7 O), In at 2.17 Å (5 O), Zn at 2.40 Å (5 O)", "film's_change": {"furthest_move": "Zn by 1.53 Å", "move_over_0.5_Å": "2 Zn, 4 O and 2 In", "bonds_broken": "2 In–O and 2 Zn–O", "bonds_made": "4 In–O, 1 Ga–O and 3 Zn–O"}, "atoms_within_3.5_Å_xyz": "O 1.18 -1.31 0.37; Zn 2.22 0.39 0.23; In -1.53 1.68 0.21; O -0.84 0.57 2.07; Ga 0.40 -0.93 2.07; In -0.61 -2.51 -0.43; O 2.24 0.32 -1.74; O 0.33 2.76 0.66; O -0.92 -2.22 1.62; O 1.83 0.56 2.20; O -0.92 2.20 -1.78; O -2.86 0.41 -0.89; Zn 0.87 1.76 -2.35; Ga 1.39 -1.06 -2.73; O 0.01 -2.26 -2.38", "formation_energy_eV": {"r²SCAN": 1.38, "HSE06": 1.7, "DD-PBE0": 2.45, "HISS": 2.81, "HSE06, relaxed": 1.76}, "notes": ["Here or in a minimum beside it the film itself has relaxed for good, for which 0.07 eV, from the search, was added to every method's energy."]}, {"site": "O 120 (In2GaZn)", "its_metals_in_the_perfect_film_(and_how_many_O_each_has)": "Ga at 1.97 Å (5 O), In at 2.13 Å (7 O), In at 2.17 Å (5 O), Zn at 2.40 Å (5 O)", "film's_change": {"furthest_move": "Zn by 1.50 Å", "move_over_0.5_Å": "3 Zn, 5 O and 1 In", "bonds_broken": "3 Zn–O", "bonds_made": "1 In–O, 2 Ga–O and 4 Zn–O"}, "atoms_within_3.5_Å_xyz": "O 1.14 -1.11 0.35; In -1.22 -1.79 -0.48; Ga 0.41 -0.85 2.05; In -1.48 1.76 0.30; Zn 2.27 0.50 0.27; O -0.79 0.70 2.18; O -2.46 0.00 -0.45; O -0.97 -2.06 1.59; O 2.25 0.37 -1.74; O -0.79 2.25 -1.68; O 0.39 2.81 0.68; O 1.89 0.65 2.24; O -0.19 -2.07 -2.26; Zn 1.02 1.83 -2.28; Ga 1.35 -1.09 -2.62", "formation_energy_eV": {"r²SCAN": 1.51, "HSE06": 1.83, "DD-PBE0": 2.59, "HISS": 3.03, "HSE06, relaxed": 1.86}, "notes": ["Here or in a minimum beside it the film itself has relaxed for good, for which 0.07 eV, from the search, was added to every method's energy."]}, {"site": "O 120 (In2GaZn)", "its_metals_in_the_perfect_film_(and_how_many_O_each_has)": "Ga at 1.97 Å (5 O), In at 2.13 Å (7 O), In at 2.17 Å (5 O), Zn at 2.40 Å (5 O)", "film's_change": {"furthest_move": "Zn by 1.52 Å", "move_over_0.5_Å": "2 Zn, 4 O and 1 In", "bonds_broken": "2 Zn–O", "bonds_made": "1 In–O, 2 Ga–O and 3 Zn–O"}, "atoms_within_3.5_Å_xyz": "O 1.12 -1.16 0.34; In -1.21 -1.81 -0.54; Ga 0.39 -0.88 2.05; In -1.46 1.73 0.28; Zn 2.26 0.46 0.27; O -0.81 0.67 2.15; O -2.45 0.06 -0.75; O -1.06 -2.01 1.54; O 2.26 0.33 -1.73; O 0.40 2.78 0.68; O -0.83 2.21 -1.71; O 1.86 0.60 2.24; Zn 0.96 1.77 -2.32; O -0.17 -2.14 -2.30; Ga 1.38 -1.14 -2.63", "formation_energy_eV": {"r²SCAN": 1.53, "HSE06": 1.9, "DD-PBE0": 2.68, "HISS": 3.19, "HSE06, relaxed": 1.86}, "notes": ["Converging it again in HSE06 moved an atom by 0.5 Å, to the same structure as another site, so the two count once in relaxed HSE06.", "Here or in a minimum beside it the film itself has relaxed for good, for which 0.07 eV, from the search, was added to every method's energy."]}, {"site": "O 120 (In2GaZn)", "its_metals_in_the_perfect_film_(and_how_many_O_each_has)": "Ga at 1.97 Å (5 O), In at 2.13 Å (7 O), In at 2.17 Å (5 O), Zn at 2.40 Å (5 O)", "film's_change": {"furthest_move": "Zn by 1.52 Å", "move_over_0.5_Å": "6 Zn, 2 In, 5 O and 1 Ga", "bonds_broken": "3 In–O, 1 Ga–O and 6 Zn–O", "bonds_made": "4 In–O, 1 Ga–O and 7 Zn–O"}, "atoms_within_3.5_Å_xyz": "O 1.37 -1.27 0.49; Ga 0.49 -0.84 2.05; In -1.24 -1.89 -0.44; O -0.75 0.74 2.08; In -1.57 1.75 0.25; Zn 2.38 0.37 0.26; O -2.50 -0.10 -0.39; O 1.98 0.64 -1.62; O -0.94 -2.01 1.62; O 0.01 -1.94 -2.09; O 0.48 2.86 0.49; O -0.88 2.25 -1.69; Ga 1.09 -0.57 -2.68; Zn 1.05 2.35 -1.54; O 1.94 0.68 2.22", "formation_energy_eV": {"r²SCAN": 1.58, "HSE06": 1.74, "DD-PBE0": 2.48, "HISS": 2.61, "HSE06, relaxed": 1.79}, "notes": ["Here or in a minimum beside it the film itself has relaxed for good, for which 0.07 eV, from the search, was added to every method's energy."]}], "lowest_at_charge_0,_from_211_starts": [{"site": "O 107 (In2Zn)", "trapped_electrons": {"of_the_highest_filled_level": "In with 3 O has 25% (and gains 0.79 e), Zn with 3 O has 17% (and gains 0.31 e)", "closest_of_those_metals": "In–Zn at 2.59 Å, against 3.19 in the perfect film"}, "film's_change": {"furthest_move": "O by 0.75 Å", "move_over_0.5_Å": "1 O and 1 In", "bonds_broken": "1 In–O", "bonds_made": "1 Ga–O"}, "atoms_within_3.5_Å_xyz": "In -1.50 -0.33 -0.35; Zn 0.71 0.02 -1.66; In 1.31 -2.07 0.62; O 2.25 1.01 -1.16; O 1.43 -1.92 -1.63; O -2.37 -1.26 1.29; O -0.57 -2.96 0.01; O 2.86 -0.83 0.98; Zn 2.02 2.48 0.13; O 0.44 -1.99 2.58; O -1.99 1.93 2.00; O -3.27 0.87 -0.44; O -2.22 -1.26 -2.27; Zn -2.39 2.50 0.20; Zn 2.53 0.44 2.36", "formation_energy_eV": {"r²SCAN": 2.59, "HSE06": 2.37, "DD-PBE0": 2.4, "HISS": 2.72, "HSE06, relaxed": 2.37}}, {"site": "O 142 (InZn2)", "trapped_electrons": {"in_a_bond_whose_level_is_mixed_with_r²SCAN's_highest_valence_state,_or_lies_under_it": "In with 3 O (and gains 0.76 e), Zn with 3 O (and gains 0.24 e)", "closest_of_those_metals": "In–Zn at 2.69 Å, against 3.37 in the perfect film"}, "film's_change": {"furthest_move": "In by 1.06 Å", "move_over_0.5_Å": "1 In and 1 Zn", "bonds_broken": "2 In–O, 1 Ga–O and 1 Zn–O", "bonds_made": "1 In–O and 1 Zn–O"}, "atoms_within_3.5_Å_xyz": "In 0.56 0.65 -1.01; Zn 0.57 -0.21 1.69; Zn -1.61 -0.83 -0.44; O -0.55 2.50 -1.21; O -0.84 -2.71 -0.62; O 1.09 -2.17 1.82; O 2.16 2.03 -0.89; O -2.49 -1.51 1.24; O 2.09 0.81 2.26; O 0.31 0.50 -3.15; O 2.40 -1.99 -0.75; O -2.69 -0.34 -2.00; Zn 0.90 -2.90 -1.56; O -0.28 -0.27 3.41", "formation_energy_eV": {"r²SCAN": 2.83, "HSE06": 2.53, "DD-PBE0": 2.55, "HISS": 2.8, "HSE06, relaxed": 2.53}}], "level_(+2/0)_from_the_conduction_edge_eV": {"r²SCAN": 0.61, "HSE06": 0.34, "DD-PBE0": -0.03, "HISS": 0.05, "HSE06, relaxed": 0.3}, "methods_agree_on_its_sign": false, "notes": ["The defect was undone at 63 minima of charge +2, and gains of up to 0.35 eV were added back at 50 of all 489."], "run_times": ["rough r²SCAN relaxations of a search, in our DFT code, 110 runs (160 atoms): 325 to 2,062 s each on 4 vCPUs (AMD EPYC, Intel Xeon).", "relaxations with a learned potential, and not DFT, 2 runs (160 atoms): 38 to 69 s each on one shared H100.", "anneals by molecular dynamics, and relaxations with a learned potential, and not DFT, 2 runs (160 atoms): 248 to 272 s each on one shared H100.", "r²SCAN single points at the search's sites, with the search for lower states, in our DFT code, 7 runs (160 atoms): 17 to 113 s each on one H100.", "r²SCAN relaxation and single point, in our DFT code, 10 runs (160 to 161 atoms): 208 to 666 s each on 8 vCPUs (AMD EPYC, Intel Xeon).", "single points in HSE06, DD-PBE0, HISS, with the search for lower states, in our DFT code, 16 runs (160 atoms): 40 to 75 s each on one H100.", "HSE06 relaxation and single point, in our DFT code, 9 runs (160 atoms): 22 to 31 s each on one H100.", "single points in HSE06, DD-PBE0, HISS, with the search for lower states, in our DFT code (161 atoms): 45 s on one H200.", "HSE06 relaxation and single point, in our DFT code (161 atoms): 20 s on one H200.", "rough r²SCAN relaxations of a search, in our DFT code (161 atoms): 73 s on 8 vCPUs (AMD EPYC).", "single points in r²SCAN, HSE06, DD-PBE0, HISS, with the search for lower states, in our DFT code (161 atoms): 113 s on one H200.", "single points in HSE06, with the search for lower states, in our DFT code (161 atoms): 37 s on one H200.", "the whole cell's rough r²SCAN force constants, by finite differences, in our DFT code, 14 runs (160 atoms): 124 to 172 s each on one H100.", "r²SCAN saddle search and single point, in our DFT code, 7 runs (160 atoms): 188 to 775 s each on 8 vCPUs (AMD EPYC, Intel Xeon).", "HSE06 saddle search and single point, in our DFT code, 7 runs (160 atoms): 29 to 69 s each on one H100.", "the molecule O₂ in each method, in our DFT code (2 atoms): 48 s on one H200."]}